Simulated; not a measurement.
{"formula": "MgTa2Ir3Sb3", "space_group": "Cc", "property": "self-trapping of a carrier as a small polaron", "of": {"carrier": "electron"}, "method": {"name": "r²SCAN supercell at one k-point, searched from several distortions in PBEsol, with the carrier's self-interaction avoided by taking its energy from an orbital of the distorted, neutral cell and its forces from a run with a twentieth of it", "program": "VASP 6.6.1, with our DFT code for the permittivities", "known_error": "In 34 cases in oxides and halides, of which only three were free holes, it agreed with measurement on whether a carrier traps itself."}, "notes": ["A starting distortion around a single atom was calculated for Ta, and for no other element.", "Only a few of the crystal's bonds and sites were distorted, so a trap elsewhere isn't ruled out.", "The values leave out spin–orbit coupling."], "caution": "The crystal's structure or ground state is in some doubt; see the notes after the results.", "values": {"trapping_energy_eV": 0.0}, "structure": {"cell": {"a": 7.608, "b": 13.17, "c": 7.614, "beta": 109.51}, "sites": [["Mg", "4a", 0, 0.0856, 0], ["Ta", "4a", 0.0027, 0.2517, 0.5052], ["Ta", "4a", 0.0048, 0.4168, 0.0051], ["Ir", "4a", 0.3644, 0.4065, 0.1145], ["Ir", "4a", 0.3721, 0.2402, 0.6373], ["Ir", "4a", 0.3969, 0.0833, 0.1368], ["Sb", "4a", 0.2417, 0.0774, 0.7565], ["Sb", "4a", 0.2508, 0.2468, 0.2578], ["Sb", "4a", 0.2662, 0.4198, 0.7488]], "relaxed_in": "r²SCAN", "starting_structure": "a calculated one from the Open Quantum Materials Database"}, "ground_state": {"method": "r²SCAN", "program": "our DFT code", "energy_above_hull_meV_per_atom": 0, "magnetic_order": "none"}, "notes_on_the_results": {"notes": ["The supercell has 54 atoms, and its images lie 9.8 Å apart. In that cell, at one mean-value k-point, away from Γ, VASP relaxed two starting distortions with PBEsol, in which none bound the electron, and then the likeliest of them with r²SCAN. In r²SCAN, at that k-point, the undistorted cell's lowest empty orbital is 79% on Ta, 14% on Ir and 8% on Sb, counting only what lies within spheres about the atoms, which would miss much of it if it is s-like.", "No self-trapped electron was found. From the likeliest starting structure it spread too far to count as localised in both functionals, even when the forces that it exerts on the atoms were artificially increased. So the trapping energy is given as 0. A large polaron, wider than the cell, isn't ruled out.", "The remaining notes are on the crystal's structure and ground state.", "Without spin–orbit coupling, a narrow gap in r²SCAN of a compound of Sb, Te, Hg or Tl can be too wide as well as too narrow."]}, "run_times": {"this_property": ["Our DFT code, r²SCAN single point (18 atoms, 3×3×3 k-mesh): 22 s on 4 vCPUs (Intel Xeon).", "Our DFT code, r²SCAN DFPT Γ-point phonons, permittivity and Born charges with their ground state (18 atoms, 4×4×4 k-mesh, further k-points of its own for the field's response): 5.5 min on 16 vCPUs (Intel Xeon)."]}}